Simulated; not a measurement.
{"step": "Ir(PF3)* → Ir* + PF3*", "face": "IrAl(110)", "about": "Part of a network of reactions for the thermal atomic layer deposition of IrAl on itself. The slab was cut from the crystal at rev-vdW-DF2's lattice (a = 3.006 Å), and is 6.5 Å thick, with its lowest 50% of atoms held and Al and Ir outermost. In rev-vdW-DF2 it had the lowest surface energy, by only 1 to 3%, of 8 endings of 5 low-index faces that aren't polar, each in its smallest cell, at chemical potentials midway between those of the film's equilibria with its two neighbouring solids. In rev-vdW-DF2's tests of this slab with Cl, CO and an adatom, a finer k-mesh than the energies' moved an energy of adsorption by up to 0.04 eV (2.2%), a wider cell (where the site was the same) by 0.02 eV (1.0%), and more held layers by 0.08 eV (4.1%), where the percentages are of those energies' mean size.", "method": "Plane-wave PAW DFT in our DFT code. rev-vdW-DF2 made the structures and vibrations, from starts that learned potentials proposed, and r²SCAN+rVV10, optB88-vdW and RPBE are single points on those structures. optB88-vdW is close kin to rev-vdW-DF2, so their agreement shows little, and RPBE has no dispersion, so it binds large fragments too weakly. A star marks what is adsorbed. Each fragment is alone in its cell on a clean face, where a film that grows is crowded and rough. Energies are electronic, with no zero-point energy unless they say so. The slab is Al32Ir32, with its lowest 32 atoms held, in a cell of 1.02 nm² by 22.5 Å, with a dipole correction. Its k-mesh is 2×2 shifted for structures and 3×3 for energies, which are extrapolated from a Gaussian smearing of 0.2 eV. Each energy had a search for lower electronic states. rev-vdW-DF2's also tested for a magnet, and the other methods have spin only where it found one. Wavenumbers are with the slab held still, so by the reduced mass the stretch of a bond to one of its atoms is too low, by up to about half where that atom is much the lighter. Reactants and products are each at their lowest found, and apart, from runs that aren't among those timed here. Atoms count as bonded within 1.22 times the sum of their covalent radii plus 0.1 Å, and hollows of different stacking aren't told apart.", "search": "The learned potential PET-MAD began 36 scans and 80 guesses with the bonds half made, and refined the lowest, which it also tried at 24 other places. Another learned potential climbed from 32 copies of the lowest tops. A second search began from a low pose of Ir(PF3)* that DFT had relaxed. DFT tried 3 of the lowest paths, and a lower one may exist. Moves between sites and conformers are taken to be faster than the step. One calculator jumped between all these structures, which is the likely cause of any warning on its trajectory's energy.", "known_errors": ["Against 15 barriers of small molecules on Ru, Rh, Ir and NiAl, derived from measurements (three are those of functionals that match molecular beams, one of them RPBE), the mean absolute error was 0.41 eV (46% of the mean size) in rev-vdW-DF2, 0.50 (55%) in r²SCAN+rVV10, 0.35 (39%) in optB88-vdW and 0.16 (18%) in RPBE. On average rev-vdW-DF2 put the 7 from the gas 0.56 eV (77%) too low, the 5 splittings on the surface 0.29 eV (31%) too low and the 3 recombinations 0.28 eV (22%) too high. In rev-vdW-DF2, 29 differences between them of over 0.2 eV (0.87 on average) were 58% off, and 86% had the right sign. So rev-vdW-DF2 missed our pass mark (0.2 eV and 25%, with differences under 50% off and 85% right in sign). RPBE met it. Trends between faces are barely tested. No measured case had a halogen, a precursor or a large ligand, or was on Mo or a silicide.", "In all 26 whole reactions that were checked against tabulated enthalpies (of metal halides, carbonyls and RuO₄), all four methods put the way from the gaseous precursor to the film too far uphill, by a mean 1.6 to 1.9 eV a molecule (47% to 57% of the mean size). Their spread doesn't show this error, and how it's shared among the steps is unknown.", "A random 162 steps were searched again on PET-MAD alone, about three times as hard and from another seed. In rev-vdW-DF2 its top was over 0.1 eV lower (about 14% of a typical barrier) in 24, and that much higher in 11. Only 10 of the lower ones were converged saddles that lead to the products, and those were at most 0.5 eV lower.", "As a test of the program alone, VASP made r²SCAN+rVV10 single points on the same structures for 1099 steps of smaller fragments without spin. Its barriers differed from our DFT code's by a mean 0.004 eV (0.6% of their mean size), and by at most 0.03."], "outcome": "On the lowest proposed path DFT found no saddle, and its start relaxed straight to the products. The top is no stationary point: DFT relaxed it with its reacting coordinates held where PET-MAD's path was highest, and with springs on any other bond within the adsorbate that was about to part.", "top_above_the_reactants_eV": {"rev-vdW-DF2": 1.09, "r²SCAN+rVV10": 1.16, "optB88-vdW": 1.12, "RPBE": 1.23, "range": "0.14 eV, 12% of their mean size (0.07 eV without RPBE)"}, "reaction_energy_eV": {"rev-vdW-DF2": 0.05, "r²SCAN+rVV10": -0.02, "optB88-vdW": 0.08, "RPBE": 0.13, "range": "0.15 eV, of values near zero (0.10 eV without RPBE)", "signs": "too near zero to tell"}, "rates": {"about": "By transition-state theory, at kT/h over the highest in free energy of the top and the two sides, with no tunnelling, diffusion or count of equivalent paths. Where two fragments meet, a constant is per site, and is to be multiplied by both coverages. The adsorbate's atoms vibrate harmonically on a rigid slab, with imaginary modes and those under 50 cm⁻¹ raised to that, which understates the entropy of what is loosely bound.", "°C": [200, 300, 400], "forward": {"rev-vdW-DF2_zero_point_change_to_the_top_eV": -0.02, "rev-vdW-DF2_prefactor_over_the_top_at_300_°C_per_s": "1.3e+12", "log10_rate_constant_per_s": {"rev-vdW-DF2": [0.7, 2.7, 4.1], "r²SCAN+rVV10": [0.0, 2.2, 3.6], "optB88-vdW": [0.4, 2.4, 3.9], "RPBE": [-0.8, 1.5, 3.1], "range": [1.5, 1.2, 1.0], "range_without_RPBE": [0.7, 0.5, 0.5]}}, "backward": {"rev-vdW-DF2_zero_point_change_to_the_top_eV": -0.03, "rev-vdW-DF2_prefactor_over_the_top_at_300_°C_per_s": "1.5e+12", "log10_rate_constant_per_s": {"rev-vdW-DF2": [1.3, 3.2, 4.6], "r²SCAN+rVV10": [-0.1, 2.0, 3.6], "optB88-vdW": [1.4, 3.3, 4.6], "RPBE": [0.7, 2.8, 4.2], "range": [1.5, 1.3, 1.0], "range_without_RPBE": [1.5, 1.3, 1.0]}}}, "in_rev-vdW-DF2": {"apart": {"Ir(PF3)*": "Ir to 2 Al and 2 Ir", "Ir*": "Ir to 2 Al and 2 Ir", "PF3*": "P to 1 Ir"}, "along_the_path": {"top": {"eV_against_the_top_on_the_structures_mesh": 0.0, "parting_Ir1–P3_Å": 2.44, "bonded": "Ir to 2 Al and 1 Ir; P to 1 Ir"}, "after": {"eV_against_the_top_on_the_structures_mesh": -0.95, "parting_Ir1–P3_Å": 3.86, "bonded": "Ir to 2 Al and 2 Ir; P to 1 Ir"}}, "at_the_top": {"bonds_to_the_slab_Å": {"Ir1–Al(s)": [2.3, 2.74], "Ir1–Ir(s)": [2.45], "P3–Ir(s)": [2.29]}, "own_bonds_Å": {"Ir1–P3": 2.44, "F2–P3": 1.62, "P3–F4": 1.6, "P3–F5": 1.62}, "bader_charge_e": -0.98, "bader_charges_e": {"Ir1": -0.86, "F2": -0.8, "P3": 2.26, "F4": -0.8, "F5": -0.78}, "work_function_eV": {"clean": 5.22, "with_it": 5.51}, "d_band_centre_of_the_bonded_atoms_when_clean_eV": -1.69, "largest_move_of_a_slab_atom_Å": 0.33, "wavenumbers_cm-1": "6i 37 63 108 114 146 168 193 204 272 393 486 680 735 772", "structure_Å": "Ir1 0.00 0.00 1.61; F2 -3.43 -1.81 2.81; P3 -2.13 -1.00 2.27; F4 -2.49 0.27 3.16; F5 -1.18 -1.88 3.24; Al(s) 1.92 1.30 0.16; Al(s) 0.30 -1.38 -0.20; Ir(s) -0.73 1.44 -0.23; Ir(s) -2.43 -1.12 0.00"}}, "notes": ["Another path has a saddle in rev-vdW-DF2, at +0.23 eV from this top."], "run_times": ["a search for a fragment's poses with the learned potential PET-MAD (69 atoms): 624 s on 16 vCPUs (Intel Xeon).", "a search for a step's saddles with the learned potential PET-MAD, 2 runs (69 atoms): 1,280 to 1,785 s each on 16 vCPUs (Intel Xeon).", "rev-vdW-DF2 search for a saddle and its ends in our DFT code, with the learned potential PET-MAD choosing the steps, 3 runs (69 atoms): 807 to 1,185 s each on 16 vCPUs (Intel Xeon).", "rev-vdW-DF2 relaxation of a slab in our DFT code (64 atoms): 18 s on 16 vCPUs (AMD EPYC).", "rev-vdW-DF2 single point on a slab in our DFT code, with a search for lower electronic states, 3 runs (64 to 69 atoms): 18 to 173 s each on 16 vCPUs (AMD EPYC).", "r²SCAN+rVV10 single point on a slab in our DFT code, with a search for lower electronic states, 2 runs (64 to 69 atoms): 67 to 285 s each on 16 vCPUs (AMD EPYC, Intel Xeon).", "optB88-vdW single point on a slab in our DFT code, with a search for lower electronic states, 2 runs (64 to 69 atoms): 24 to 30 s each on 16 vCPUs (AMD EPYC).", "RPBE single point on a slab in our DFT code, with a search for lower electronic states, 2 runs (64 to 69 atoms): 18 to 28 s each on 16 vCPUs (AMD EPYC).", "searches for saddles and their ends with a learned potential, and not DFT (69 atoms): 19 s on one shared H100.", "rev-vdW-DF2 force constants of an adsorbate by finite differences in our DFT code (69 atoms): 587 s on 16 vCPUs (Intel Xeon)."]}